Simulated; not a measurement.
{"formula": "Sr2CaP2", "space_group": "Ibam", "property": "point defect", "of": {"defect": "O on P's site"}, "method": {"name": "r²SCAN+rVV10 supercell at one k-point, searched from several starting structures in PBEsol, corrected for its size, and set against HSE06's band edges", "program": "VASP 6.6.1, with our DFT code for the band edges and the permittivity, and pydefect 0.10.1 for the correction"}, "notes": ["Charges from +1 to −1 were calculated, in a supercell of 50 atoms whose images lie 11.9 Å apart. There, at one mean-value k-point, away from Γ, VASP relaxed twelve defect structures with PBEsol, and then, with r²SCAN+rVV10, the best at each charge that the defect held. A relaxation stops, often at its first step in the second functional, once it is predicted to gain under 4 meV more in the first or 8 meV in the second, and that gain is counted. One that runs out of steps may have up to 50 meV left. The size correction (after Kumagai and Oba) uses a static permittivity of 11 to 43 by axis.", "O₂ is taken as no richer than at 1000 K and 1 bar, and all else is at 0 K.", "The remaining notes are on the crystal's structure and ground state.", "The gap in r²SCAN+rVV10 is typically 20 to 30% too narrow, by our tests."], "caution": "Some of these results are doubtful; see the notes after them.", "structure": {"cell": {"a": 7.665, "b": 11.888, "c": 6.544}, "sites": [["Sr", "8j", 0.1401, 0.3535, 0], ["Ca", "4a", 0, 0, 0.25], ["P", "8j", 0.2471, 0.1105, 0]], "relaxed_in": "r²SCAN+rVV10", "starting_structure": "a calculated one from the Alexandria database"}, "values": {"host_band_gap_eV": 1.96, "stable_charges": [1, 0, -1], "transition_levels": [{"charges": "+1/0", "above_valence_band_eV": 1.08, "below_conduction_band_eV": 0.89}, {"charges": "0/-1", "above_valence_band_eV": 1.76, "below_conduction_band_eV": 0.2}], "formation_energy_with_fermi_level_at_valence_band_top_eV": {"+1": 0.91, "0": 1.99, "-1": 3.75}, "formation_energy_with_fermi_level_in_mid_gap_eV": 1.89, "growth_for_these_energies": {"favours_the_defect": "most", "chemical_potentials_from_elements_at_0_K_eV": {"O": -6.55, "P": -2.57}, "in_equilibrium_with": ["the phases into which the crystal would decompose, in its place", "solid Sr₃P₂ from the Materials Project", "solid SrCa₂P₂ from Alexandria", "solid Sr₅P₃ (structure by analogy)", "solid Sr₂Ca₂P₂O from Alexandria"]}, "unpaired_electrons": {"+1": 0, "0": 1, "-1": 0}, "capture_of_a_carrier": {"charge_before": 0, "captures": "hole", "zero_phonon_line_eV": 1.08, "relaxation_energy_eV": 0.49, "mean_phonon_energy_meV": 25, "huang_rhys_factor": 19.5, "classical_barrier_to_nonradiative_capture_eV": 0.17, "emission_peak_if_radiative_eV": 0.58, "emission_width_at_300_K_eV": 0.39}}, "ground_state": {"method": "r²SCAN+rVV10", "program": "our DFT code", "energy_above_hull_meV_per_atom": 49, "magnetic_order": "none"}, "notes_on_the_results": {"notes": ["Aligned by the mean electrostatic potential, HSE06's valence-band top lies 0.29 eV below r²SCAN+rVV10's, and its conduction-band bottom 0.14 eV above r²SCAN+rVV10's, whose gap is 1.54 eV with the supercell's settings. Unless it is said below, a deep level stays put while those edges move, so its depth changes by that edge's shift.", "At a charge of +1, it has 2 Ca at 2.16 Å and 2 Sr at 2.38 to 2.73 Å, where P had 2 Ca at 2.83 Å and 5 Sr at 3.00 to 3.41 Å (of which 4 Sr are now 4.46 to 4.95 Å away), and lies 1.8 Å off the site. At a charge of 0, with one unpaired electron and 34% of the atoms' spin on one Sr and one O, it has 2 Ca at 2.16 Å and 2 Sr at 2.35 to 2.49 Å, where P had 2 Ca at 2.83 Å and 5 Sr at 3.00 to 3.41 Å (of which 4 Sr are now 4.60 to 5.08 Å away), and lies 2.1 Å off the site. At a charge of −1, it has 2 Ca at 2.16 Å and 2 Sr at 2.32 to 2.40 Å, where P had 2 Ca at 2.83 Å and 5 Sr at 3.00 to 3.41 Å (of which 4 Sr are now 4.66 to 5.14 Å away), and lies 2.2 Å off the site.", "These energies put the crystal 49 meV per atom above its competing phases of other formulas, so it is taken as level with them, which narrows the chemical potentials' range or fixes them.", "At a charge of 0 the defect can capture a hole from the valence-band top, which frees 1.08 eV. The atoms then move, by 3.2 amu^½ Å in mass-weighted distance, and give 0.49 eV to phonons, so the emission peaks at 0.58 eV. Of that relaxation, 0.17 eV is the correction for the cell's size, mostly for the ions' polarisation beyond it. The motion and its forces are only those within the cell. By the forces that set off that motion, the phonons' mean energy is 25 meV, and so the Huang–Rhys factor is 20. That makes the band 0.26 eV wide at half its height in the cold, and 0.39 eV at 300 K. The two states' parabolas cross 0.17 eV up, which is the classical barrier to capture without light. Any error in HSE06's gap passes into these energies. Stiff modes rule the phonons' mean energy, so the Huang–Rhys factor is a lower bound. In our tests in GaN, this method's emission peaks were 0.15 to 0.9 eV too low.", "At a charge of 0 and −1 it has moved so far that it is really an interstitial beside a vacancy. Only the nearest neighbours are listed, so longer bonds may be left out."], "on_the_method": {"known_error": "Twenty donors' levels were 0.15 eV from measured ones on average, but the seven deeper than 0.1 eV were 0.4 off and the worst 1.4; formation energies were 0.5 eV off for Schottky and Frenkel pairs, nearly all in halides, and a like calculation of neutral oxygen vacancies was 0.8 eV off."}}, "run_times": {"this_property": ["Our DFT code, r²SCAN single point, 2 runs (10 atoms): 6 s (32 k-points) and 10 s (144 k-points) on 4 vCPUs (AMD EPYC).", "Our DFT code, r²SCAN single point with band energies, 3 runs (10 atoms): from 7 s (32 k-points, bands at 4 k-points) to 14 s (32 k-points, bands at 63 k-points) on 4 vCPUs, summing to 33 s.", "Our DFT code, HSE06 single point with band energies (10 atoms, 32 k-points, bands at 1 k-point): 48 s on 16 vCPUs (Intel Xeon).", "Our DFT code, r²SCAN DFPT Γ-point phonons, permittivity and Born charges with their ground state (10 atoms, 48 k-points, further k-points of its own for the field's response): 56 s on 16 vCPUs (AMD EPYC).", "Our DFT code, r²SCAN DFPT Γ-point phonons with their ground state (10 atoms, 240 k-points): 97 s on 16 vCPUs (Intel Xeon).", "pydefect, finite-size charge corrections, 12 runs: 2 to 4 s each on 4 vCPUs, summing to 28 s.", "Its runs, timed or not, include those on the perfect crystal, and any on an element, but not those behind its hull of competing phases."]}}